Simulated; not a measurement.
{"formula": "C12H9FOS2", "space_group": "P2_1", "property": "electric field gradients and quadrupole couplings", "method": {"name": "r²SCAN+rVV10", "program": "dft", "known_error": "In our tests on 74 crystals, 83 quadrupole couplings of various elements lay typically 10% from the measured ones, and within 25% four times in five, though small ones can be far off."}, "notes": ["The gradients are for atoms at rest. Vzz is the tensor's principal value of largest size. A coupling is the size of eQVzz/h, for the isotope's tabulated quadrupole moment Q (Stone, IAEA, INDC(NDS)-0833, 2021). A site's number counts its element's sites in the structure's order.", "Our tests had no ²H. Where water or a CH₃, NH₃ or NH₄ group turns, a measured coupling is an average, and can be far smaller.", "The remaining notes are on the crystal's structure and ground state.", "In a crystal of molecules, the gap in r²SCAN+rVV10 was typically 35 to 45% narrower than by G₀W₀ in our tests."], "caution": "Some of these results are doubtful; see the notes after them.", "structure": {"cell": {"a": 5.196, "b": 13.505, "c": 7.649, "beta": 96.72}, "sites": [["C", "2a", 0.1073, 0, 0.2013], ["C", "2a", 0.0865, 0.1123, 0.9427], ["C", "2a", 0.0833, 0.6403, 0.9365], ["C", "2a", 0.0707, 0.573, 0.7913], ["C", "2a", 0.2446, 0.728, 0.9671], ["C", "2a", 0.2445, 0.3683, 0.2391], ["C", "2a", 0.3071, 0.7623, 0.6485], ["C", "2a", 0.3356, 0.3596, 0.4158], ["C", "2a", 0.3929, 0.7687, 0.8284], ["C", "2a", 0.3597, 0.0875, 0.6634], ["C", "2a", 0.3821, 0.3229, 0.1171], ["C", "2a", 0.4426, 0.8075, 0.5241], ["H", "2a", 0.1512, 0.9384, 0.2893], ["H", "2a", 0.0696, 0.41, 0.1988], ["H", "2a", 0.1282, 0.7244, 0.6036], ["H", "2a", 0.1964, 0.5765, 0.6885], ["H", "2a", 0.2948, 0.0105, 0.656], ["H", "2a", 0.3164, 0.3288, 0.9777], ["H", "2a", 0.3787, 0.8017, 0.3844], ["H", "2a", 0.381, 0.1137, 0.5311], ["H", "2a", 0.4546, 0.5941, 0.2545], ["O", "2a", 0.256, 0.7715, 0.1104], ["S", "2a", 0.1167, 0.1664, 0.7415], ["S", "2a", 0.2653, 0.0103, 1.0168], ["F", "2a", 0.2031, 0.4052, 0.5341]], "relaxed_in": "r²SCAN+rVV10", "starting_structure": "a measured one from the Crystallography Open Database"}, "values": {"sites": {"C1": {"Vzz_1e21_V_per_m2": -2.36, "asymmetry": 0.43}, "C2": {"Vzz_1e21_V_per_m2": -1.81, "asymmetry": 0.19}, "C3": {"Vzz_1e21_V_per_m2": -0.81, "asymmetry": 0.85}, "C4": {"Vzz_1e21_V_per_m2": 2.25, "asymmetry": 0.32}, "C5": {"Vzz_1e21_V_per_m2": 4.15, "asymmetry": 0.21}, "C6": {"Vzz_1e21_V_per_m2": 2.35, "asymmetry": 0.25}, "C7": {"Vzz_1e21_V_per_m2": 3.19, "asymmetry": 0.04}, "C8": {"Vzz_1e21_V_per_m2": -4.66, "asymmetry": 0.68}, "C9": {"Vzz_1e21_V_per_m2": 2.11, "asymmetry": 0.39}, "C10": {"Vzz_1e21_V_per_m2": 2.51, "asymmetry": 0.05}, "C11": {"Vzz_1e21_V_per_m2": 3.48, "asymmetry": 0.11}, "C12": {"Vzz_1e21_V_per_m2": 2.49, "asymmetry": 0.27}, "H1": {"Vzz_1e21_V_per_m2": 2.99, "asymmetry": 0.08, "isotope": "2H", "quadrupole_coupling_size_MHz": 0.207, "highest_NQR_line_MHz": 0.159}, "H2": {"Vzz_1e21_V_per_m2": 2.87, "asymmetry": 0.06, "isotope": "2H", "quadrupole_coupling_size_MHz": 0.198, "highest_NQR_line_MHz": 0.152}, "H3": {"Vzz_1e21_V_per_m2": 2.88, "asymmetry": 0.05, "isotope": "2H", "quadrupole_coupling_size_MHz": 0.199, "highest_NQR_line_MHz": 0.152}, "H4": {"Vzz_1e21_V_per_m2": 2.95, "asymmetry": 0.05, "isotope": "2H", "quadrupole_coupling_size_MHz": 0.204, "highest_NQR_line_MHz": 0.155}, "H5": {"Vzz_1e21_V_per_m2": 2.76, "asymmetry": 0.03, "isotope": "2H", "quadrupole_coupling_size_MHz": 0.191, "highest_NQR_line_MHz": 0.145}, "H6": {"Vzz_1e21_V_per_m2": 2.81, "asymmetry": 0.04, "isotope": "2H", "quadrupole_coupling_size_MHz": 0.194, "highest_NQR_line_MHz": 0.148}, "H7": {"Vzz_1e21_V_per_m2": 2.72, "asymmetry": 0.05, "isotope": "2H", "quadrupole_coupling_size_MHz": 0.188, "highest_NQR_line_MHz": 0.143}, "H8": {"Vzz_1e21_V_per_m2": 2.79, "asymmetry": 0.05, "isotope": "2H", "quadrupole_coupling_size_MHz": 0.193, "highest_NQR_line_MHz": 0.147}, "H9": {"Vzz_1e21_V_per_m2": 2.75, "asymmetry": 0.03, "isotope": "2H", "quadrupole_coupling_size_MHz": 0.19, "highest_NQR_line_MHz": 0.144}, "O": {"Vzz_1e21_V_per_m2": -16.5, "asymmetry": 0.05, "Vzz_axis": "at 90° to its shortest bond (to C)", "isotope": "17O", "quadrupole_coupling_size_MHz": 10.2, "highest_NQR_line_MHz": 3.07}, "S1": {"Vzz_1e21_V_per_m2": -21.6, "asymmetry": 0.85, "isotope": "33S", "quadrupole_coupling_size_MHz": 36.2, "highest_NQR_line_MHz": 20.1}, "S2": {"Vzz_1e21_V_per_m2": 17.1, "asymmetry": 0.46, "isotope": "33S", "quadrupole_coupling_size_MHz": 28.8, "highest_NQR_line_MHz": 14.9}, "F": {"Vzz_1e21_V_per_m2": 27.0, "asymmetry": 0.21}}}, "ground_state": {"method": "r²SCAN+rVV10", "program": "dft", "energy_above_hull_meV_per_atom": 222, "magnetic_order": "none"}, "notes_on_the_results": {"notes": ["Among the atoms of O, Vzz lies along 2 different directions.", "By Löwdin's projections, O's p orbital along the axis of Vzz holds 1.84 electrons, and the two across it 1.46 each on average. These counts move charge from anions to cations, so they compare only between sites with like neighbours, and to about 0.03 electron. In our tests such counts followed large changes of a gradient, but not always those of about 10%.", "Where the asymmetry is near 1, Vzz's sign and axis say little.", "The remaining notes are on the crystal's structure and ground state.", "Its volume ends 7% smaller than in the measured structure from which it began. The calculation leaves out thermal and zero-point expansion."]}, "run_times": {"this_property": ["r²SCAN+rVV10 single point with electric field gradients (50 atoms, 80 k-points): 21 s on 16 vCPUs (AMD EPYC).", "r²SCAN+rVV10 single point (50 atoms, 80 k-points): 37 s on 16 vCPUs (AMD EPYC).", "Together these used 15 vCPU-minutes."]}}